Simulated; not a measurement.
{"formula": "Y8GaGe3Se4", "space_group": "R-3m", "property": "plasma frequency and Fermi velocity", "method": {"name": "r²SCAN+rVV10", "program": "The DFT code and BoltzTraP2 26.3.1", "known_error": "In our tests on 28 metals, its plasma frequencies missed the measured ones by 13% in the median and were mostly too high, most of all in the magnets Fe and FeSn, at 1.7 and 2.6 times the measured."}, "notes": ["BoltzTraP2 interpolated the bands from 417 irreducible k-points. The sums over the Fermi surface are at 300 K, without spin–orbit coupling. The plasma frequency is Drude's, unscreened. All electrons are taken to have one mean free path λ, which isn't calculated. Correlations that make electrons heavier are left out."], "structure": {"cell": {"a": 8.169, "c": 20.545}, "sites": [["Y", "6c", 0, 0, 0.2551], ["Y", "18h", 0.1656, 0.8344, 0.5861], ["Ga", "3a", 0, 0, 0], ["Ge", "9e", 0.5, 0, 0], ["Se", "3b", 0, 0, 0.5], ["Se", "9d", 0.5, 0, 0.5]], "relaxed_in": "r²SCAN+rVV10", "starting_structure": "a calculated one from the Alexandria database"}, "values": {"plasma_frequency_eV": 2.02, "rms_fermi_velocity_1e5_m_per_s": 2.81, "resistivity_times_mean_free_path_1e-16_ohm_m2": 37.6, "lowest_plasma_frequency_eV": 1.48, "highest_plasma_frequency_eV": 2.25, "resistivity_times_mean_free_path_along_best_axis_1e-16_ohm_m2": 30.2, "resistivity_times_mean_free_path_along_worst_axis_1e-16_ohm_m2": 73.8}, "ground_state": {"method": "r²SCAN+rVV10", "program": "dft", "energy_above_hull_meV_per_atom": 62, "magnetic_order": "none"}, "notes_on_the_results": {"notes": ["The plasma frequency is 2.25 eV in the ab plane and 1.48 along c, with a root mean square of 2.02. On their own k-mesh, these sums have 0.49 states per eV and atom at the Fermi level.", "The resistivity times λ is 30.2 × 10⁻¹⁶ Ω m² in the ab plane and 73.8 along c, with a harmonic mean of 37.6."]}, "run_times": {"this_property": ["r²SCAN+rVV10 single point with band energies, 7 runs (16 atoms, 5×5×5 k-mesh): from 10 s (bands at 65 k-points) to 46 s (bands at 417 k-points) on 16 vCPUs, summing to 3.4 min.", "BoltzTraP2, band interpolation and Boltzmann transport, 4 runs (16 atoms): from 3 s (7 bands, 32 irreducible k-points) to 3 s (9 bands, 417 irreducible k-points) on 4 vCPUs (AMD EPYC), summing to 12 s.", "Together these used 54 vCPU-minutes."]}}